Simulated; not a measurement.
{"formula": "Y2AgSi3", "space_group": "Imm2", "property": "relaxed structure and formation energy", "method": {"name": "r²SCAN", "program": "dft", "known_error": "On alloys and other crystals with few anions or none in our tests, it missed measured formation enthalpies by 0.05 eV per atom and volumes by 1.5% on average. Its competing phases and elements may have used any of our builds. Put on one zero, their energies agreed within 0.13 meV per atom in nine of ten, but about one magnetic run in fifty ended in another state."}, "notes": ["A learned potential took the relaxation's first steps, and DFT finished it. No distortion of lower symmetry was looked for, except any that an order of spins or orbitals brings, so the crystal may be unstable against one.", "The hull is built from a list of measured and predicted phases of these elements, in the same method. Most of those were relaxed by a learned potential and then loosely by DFT, which in a few left the potential's cell as it was.", "In our tests the cohesive energies of 22 transition metals missed by 0.4 eV per atom on average, and a compound carries its elements' errors in proportion.", "The states at the Fermi level are averaged over about 0.1 eV.", "A label such as Y1 counts that element's sites, in the structure's order.", "The formation energy is relative to hcp Y (ferromagnetic in r²SCAN, unlike the real metal; the moments lower that metal by about 40 meV per Y atom), fcc Ag and diamond Si.", "Our list of phases has no other structure of this formula, so none was compared."], "values": {"formation_energy_eV_per_atom": -0.66, "energy_above_hull_meV_per_atom": 0, "cohesive_energy_eV_per_atom": 4.85, "band_gap_eV": 0.0, "states_at_fermi_level_per_eV_per_atom": 0.31, "unenhanced_sommerfeld_coefficient_mJ_per_K2_per_mol_of_atoms": 0.73, "density_g_per_cm3": 5.15, "volume_Å3_per_atom": 19.87, "magnetic_order": "none", "dimensions_of_bonding": 3, "is_polar": true, "nearest_neighbours_Å": {"Si–Si": 2.3, "Ag–Si": 2.4, "Y–Si": 3.07}, "neighbours": {"Y1": "8 Si (4 at 3.07, 2 at 3.11 and 2 at 3.23 Å) and 4 Ag at 3.20 Å", "Y2": "10 Si (4 at 3.07, 2 at 3.10 and 4 at 3.16 Å) and 2 Ag at 3.16 Å", "Ag": "3 Si (1 at 2.40 and 2 at 2.41 Å) and 6 Y (2 at 3.16 and 4 at 3.20 Å)", "Si1": "2 Si at 2.35 Å, 1 Ag at 2.40 Å and 6 Y (4 at 3.07 and 2 at 3.10 Å)", "Si2": "1 Si at 2.30 Å, 2 Ag at 2.41 Å and 6 Y (4 at 3.16 and 2 at 3.23 Å)", "Si3": "3 Si (1 at 2.30 and 2 at 2.35 Å) and 6 Y (4 at 3.07 and 2 at 3.11 Å)"}, "shortest_distances_of_other_pairs_Å": {"Y–Y": 3.87, "Ag–Ag": 3.97}, "lowest_mixture_of_other_formulas": [{"formula": "Y3Ag2Si4", "space_group": "C2/m", "share_of_atoms": 0.375, "formation_energy_eV_per_atom": -0.65, "structure_is_from": "Alexandria"}, {"formula": "Y3Si5", "space_group": "P-62c", "share_of_atoms": 0.333, "formation_energy_eV_per_atom": -0.725, "structure_is_from": "our own calculations"}, {"formula": "Y2Ag2Si3", "space_group": "Cmcm", "share_of_atoms": 0.292, "formation_energy_eV_per_atom": -0.571, "structure_is_by_analogy": true}], "energy_above_that_mixture_meV_per_atom": -8}, "structure": {"cell": {"a": 3.969, "b": 4.203, "c": 14.296}, "sites": [["Y", "2a", 0, 0, 0], ["Y", "2b", 0, 0.5, 0.2679], ["Ag", "2a", 0, 0, 0.5958], ["Si", "2a", 0, 0, 0.4277], ["Si", "2b", 0, 0.5, 0.6784], ["Si", "2b", 0, 0.5, 0.8392]], "relaxed_in": "r²SCAN", "before_relaxation": {"source": "a guess, made by putting other elements into another crystal's structure, and relaxing or resizing it with learned potentials", "space_group": "Imm2", "cell": {"a": 3.987, "b": 4.204, "c": 14.271}, "sites": [["Y", "2a", 0, 0, 0], ["Y", "2b", 0, 0.5, 0.267], ["Ag", "2a", 0, 0, 0.595], ["Si", "2a", 0, 0, 0.4266], ["Si", "2b", 0, 0.5, 0.6771], ["Si", "2b", 0, 0.5, 0.8391]]}}, "notes_on_the_results": {"notes": ["The relaxed crystal is itself among the listed phases, one built by analogy with a form of Nd₂AgSi₃.", "No lower state came from starting with parallel spins."]}, "run_times": {"relaxation_and_ground_state": ["The learned potential PET-MAD, first guess at the structure, which DFT may not use (6 atoms): 13 s on 4 vCPUs (AMD EPYC).", "r²SCAN single point, 5 runs (6 atoms): from 8 s (288 k-points, light settings) to 21 s (800 k-points) on 4 vCPUs (AMD EPYC), summing to 70 s.", "r²SCAN relaxation (6 atoms, 336 k-points, 5 steps): 18 s on 4 vCPUs (AMD EPYC).", "r²SCAN relaxation (6 atoms, 800 k-points, 5 steps): 12 s on 16 vCPUs (AMD EPYC).", "r²SCAN single point with band energies (6 atoms, 392 k-points, bands at 296 k-points): 12 s on 16 vCPUs (AMD EPYC).", "Together these used 13 vCPU-minutes."]}}